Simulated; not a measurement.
{"formula": "Mo", "space_group": "Im-3m", "property": "the thermal expansion, the Grüneisen parameter, and the volume and bulk modulus when warm", "method": {"name": "quasi-harmonic phonons, starting from the crystal as relaxed in r²SCAN", "program": "The DFT code; the learned potential PET-OMAD; the learned potential PET-MAD; the learned potential PET-OMat", "settings": {"functional": "PBEsol", "axes": false}, "run_in": "PBEsol", "by_quantity": ["bulk modulus: PBEsol, Reuss's bound at 300 K, on the crystal relaxed again in that", "Grüneisen parameter, linear thermal expansion: PBEsol, quasi-harmonic to first order, at 300 K, on the crystal relaxed again in that", "heat capacity: PBEsol, quasi-harmonic to first order, at constant pressure, with the electrons' part, if any, at 300 K, on the crystal relaxed again in that", "mean linear thermal expansion: PBEsol, quasi-harmonic to first order, on the crystal relaxed again in that"], "in_general": "Phonons at a few wavevectors are calculated with the crystal pulled and pushed, after relaxing it in the chosen functional. Grüneisen's relation gives the expansion, at the volume of 0 K. Further anharmonicity and magnetic disorder are left out. For 50 simple crystals at 300 K, PBEsol and r²SCAN were typically 5–10% off measurement, and one time in ten a quarter off (Adachi, 2009; Corruccini and Gniewek, 1961; others). The DFT code gives the forces and stresses. Our own scripts take the compliance and the phonons by finite differences, and sum over the modes. Learned potentials, on structures that they relaxed, usually guide the choice of wavevectors and swelling.", "caveats": ["Learned potentials only chose its wavevectors and screened its stability.", "This first-order formula was chosen here over the full quasi-harmonic one because it matched measured expansions better, and this crystal may have been among those compared."]}, "structure": {"cell": {"a": 3.151}, "sites": [["Mo", "2a", 0, 0, 0]], "relaxed_in": "r²SCAN", "starting_structure": "a measured one from the Crystallography Open Database"}, "values": {"mean_linear_thermal_expansion_at_300_K_by_PBEsol_in_10⁻⁶/K": 5.1, "mean_linear_thermal_expansion_from_300_to_1000_K_by_PBEsol_in_10⁻⁶/K": 5.4, "mean_Grüneisen_parameter_at_300_K_by_PBEsol": 1.66, "thermal_pressure_coefficient_at_300_K_by_PBEsol_in_MPa/K": 4.24, "Reuss_bulk_modulus_at_300_K_by_PBEsol_in_GPa": "274.1 (and 279.2 at 0 K without vibrations)", "heat_capacity_at_constant_pressure_at_300_K_by_PBEsol_in_J/(K·mol_of_atoms)": 23.8, "volume_at_300_K_with_vibrations_by_PBEsol_in_Å³_per_atom": "15.41 (and 15.33 without them)", "mean_linear_thermal_expansion_at_300_K_in_the_full_quasi-harmonic_approximation_by_PBEsol_in_10⁻⁶/K": 5.2, "share_of_the_positive_part_of_the_expansion_at_300_K_that_modes_with_a_negative_Grüneisen_parameter_cancel_by_PBEsol_in_%": 0}, "notes_on_the_results": {"notes": ["Thermal expansion, quasi-harmonic to first order, in the DFT code with PBEsol, after relaxing the crystal again in that method, to 15.33 Å³ per atom. The phonons are frozen waves at 8 special wavevectors, in supercells of up to 6 atoms, with the crystal pulled and pushed by up to 0.8%. The wavevectors were chosen by the learned potentials PET-OMAD and PET-MAD, which give 5.5 and 5.7 × 10⁻⁶/K for the mean coefficient, on structures that the potentials relaxed and DFT didn't. In our tests such a set typically missed a denser one's mean coefficient by 1%, and one time in ten by 4%.", "At 300 K the mean linear coefficient is 5.1 × 10⁻⁶/K. The mean coefficient is 2.9 at 100 K, 4.6 at 200 K, 5.3 at 400 K, 5.4 at 500 K, 5.5 at 700 K, 5.5 at 1000 K and 5.5 at 1300 K, and averages 5.4 from 300 to 1000 K. The modes and the stiffness are kept as at 0 K, so a real crystal's coefficient usually rises further when hot.", "At 300 K the coefficient is the mean Grüneisen parameter, 1.66, times the heat capacity, 2.56 J/(K cm³), over three times the bulk modulus, 276.9 GPa by Reuss's bound, all at the volume that zero-point motion gives at 0 K. The first two multiply to the thermal pressure coefficient, by which the pressure rises at fixed volume: 4.24 MPa/K. The full quasi-harmonic approximation, which lets the crystal soften as it swells and here, as a simplification, takes each frequency as a straight line in the strain, gives 5.2 × 10⁻⁶/K, which is no surer.", "The lowest third of the modes, at 147 cm⁻¹ on average, have a Grüneisen parameter of 1.58, and add 1.6 × 10⁻⁶/K to the mean coefficient. For the middle third (196 cm⁻¹) those are 1.49 and 1.5, and for the highest (239 cm⁻¹) 2.01 and 1.9. In our test, a finer set of wavevectors typically moved such a parameter by under 0.1, but by up to 0.4, and a frequency by up to 6%. No mode at these wavevectors has a negative Grüneisen parameter.", "Zero-point motion changes the static crystal's volume by +0.23%, and warming to 300 K by a further +0.30%, which makes 15.41 Å³ per atom. That takes the bulk modulus from the static crystal's 279.2 GPa to 274.1. The heat capacity at 300 K is 23.7 J/(K·mol of atoms) at constant volume, and 23.8 at constant pressure. Of each, 0.5 is the electrons'.", "The calculated modes' frequencies follow, in cm⁻¹ at the volume of 0 K, with each one's Grüneisen parameter under an even pressure in brackets. At q = (1/6, 1/6, 0), which stands for 7.4% of the zone: 78 (1.58), 97 (1.01), 150 (1.81). At N, which stands for 3.7% of the zone: 158 (2.39), 204 (0.93), 273 (2.29). At q = (1/3, 1/6, 1/6), which stands for 14.8% of the zone: 142 (1.30), 144 (1.18), 215 (1.97). At q = (1/2, 1/3, 1/6), which stands for 29.6% of the zone: 182 (1.66), 197 (1.24), 250 (2.20). At q = (1/2, 1/6, 0), which stands for 14.8% of the zone: 159 (1.80), 167 (1.52), 244 (1.71). At q = (2/3, 1/6, 1/6), which stands for 14.8% of the zone: 185 (1.49), 210 (1.93), 252 (1.85). At q = (1/2, 1/2, 1/3), which stands for 7.4% of the zone: 199 (1.26), 214 (1.67), 235 (2.01). At q = (5/6, 1/6, 0), which stands for 7.4% of the zone: 175 (2.47), 215 (2.40), 218 (1.68). Here q is in the reciprocal axes of the conventional cell.", "In DFT the crystal is stable at the wavevectors that were calculated, near the volume that zero-point motion gives it, and hasn't been tested elsewhere. The electrons are smeared by 0.25 eV, which can hide an instability that comes from states near the Fermi level. The crystal is stable throughout the zone in the learned potentials PET-OMAD, PET-MAD and PET-OMat, on structures that the potentials relaxed and DFT didn't. Left out are defects, melting and other changes of phase, and any anharmonicity beyond the modes' shift with strain."], "on_the_method": {"caveats": ["The wavevectors were chosen by the learned potentials PET-OMAD and PET-MAD, which give 5.5 and 5.7 × 10⁻⁶/K for the mean coefficient, on structures that the potentials relaxed and DFT didn't. In our tests such a set typically missed a denser one's mean coefficient by 1%, and one time in ten by 4%.", "For the middle third (196 cm⁻¹) those are 1.49 and 1.5, and for the highest (239 cm⁻¹) 2.01 and 1.9. In our test, a finer set of wavevectors typically moved such a parameter by under 0.1, but by up to 0.4, and a frequency by up to 6%."]}}, "run_times": {"this_calculation": ["PBEsol single point, 25 runs: from 1 s (1 atom, 9×9×9 k-mesh) to 17 s (6 atoms, 336 k-points) on 4 vCPUs, summing to 2.5 min.", "PBEsol relaxation, 2 runs (1 atom): 3 s (18×18×18 k-mesh, 5 steps) and 3 s (24×24×24 k-mesh, 4 steps) on 4 vCPUs (AMD EPYC).", "The learned potential PET-OMAD, relaxation, and quasi-harmonic phonons in supercells (1-atom unit cell): 20 s on 4 vCPUs (Intel Xeon).", "The learned potential PET-MAD, relaxation, and quasi-harmonic phonons in supercells (1-atom unit cell): 24 s on 4 vCPUs (Intel Xeon).", "The learned potential PET-OMat, relaxation, and quasi-harmonic phonons in supercells (1-atom unit cell): 18 s on 4 vCPUs (Intel Xeon).", "Together these used 15 vCPU-minutes."]}}